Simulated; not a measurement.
{"material": "amorphous SiO₂/largely crystalline HfO₂ with an oxide layer of 50% Ag and 50% Tl", "family": "dipole layers between amorphous silica and largely crystalline hafnia", "design": {"dopant": "Ag", "codopant": "Tl", "share": 50}, "added_cations_1e14_per_cm2": {"Ag": 3.63, "Tl": 3.63}, "method": "Learned potentials made this structure. NEP89 quenched the two films, and PET-MAD relaxed them, and then, with every mass set to 25 u, melted the middle of the stack at 5000 K, held it at 3200 K for 4.5 ps, cooled it to 1400 K in 9 ps and then to 100 K, and relaxed it. r²SCAN at 500 eV (PAW, Γ point, dipole correction) then relaxed it for up to 12 steps, towards 0.12 eV/Å. Atoms tagged 0 stayed where the potentials put them, and those tagged 2 moved as one body. The undoped stacks' and crystalline oxides' values were calculated beforehand in the DFT code, with the same PAW files. A threshold shift is the vacuum step of a blank, which is the same stack with a layer of HfO₂, less this stack's.", "check_against_measurements": "This method missed its check: for six elements, differences between mean shifts were 0.32 V off, where 0.25 was allowed and predicting no change gives 0.44. That supports a large change's direction, and not its size. The other quantities are unchecked. No measured shift was compared for Ag. No measured shift was compared for Tl.", "limits": "There is no silicon channel, gate metal or fixed charge, and the layer was put at the interface by hand. The potentials have no explicit long-range electrostatics. PET-MAD's energies favour large dipoles more than r²SCAN's do, so it probably exaggerates differences between layers. The slab's free faces can set its gap. The melt's height is fixed by an assumed volume for each oxide, which the added thickness mostly repeats.", "note": "This is one small glass. Its step scatters from glass to glass by 0.6 to 1.2 V, depending on the layer, so only the mean of many is a prediction. A state's shares are as the DFT code divides it among the atoms, and another division would give other shares.", "zero_of_the_shifts": "The blank only adds HfO₂ to HfO₂, which should shift nothing, yet its vacuum step lies 0.26 ± 0.05 V from that of the stack with no layer, for an unknown cause. So the zero of these shifts is unsure by about that much, and those from the blank were mostly more negative than the measured ones.", "threshold_shift_of_all_cells_V": {"mean": -0.949, "standard_error": 0.081, "cells": 123, "mean_from_the_stack_with_no_layer": -0.672}, "r2SCAN": {"vacuum_step_hafnia_less_silica_eV": -0.691, "slab_gap_eV": 2.966, "highest_filled_state_shares": {"Si": 0.01, "O": 0.46, "Hf": 0.02, "Ag": 0.49, "Tl": 0.02}, "lowest_empty_state_shares": {"Si": 0.01, "O": 0.36, "Hf": 0.1, "Ag": 0.33, "Tl": 0.2}, "threshold_shift_V": -0.682, "largest_force_left_eV_per_angstrom": 0.044, "dopants": {"Ag": {"effective_coordination_number": 2.83, "oxygen_bond_angstrom": 2.215, "share_of_its_oxygens_on_Si": 0.45, "share_of_its_oxygens_on_Hf": 0.64}, "Tl": {"effective_coordination_number": 3.29, "oxygen_bond_angstrom": 2.676, "share_of_its_oxygens_on_Si": 0.47, "share_of_its_oxygens_on_Hf": 0.67}}, "Si_O_Si_bridges": 45, "oxygens_on_one_Si": 6, "O_O_bonds": 0}, "structure_from_the_learned_potentials": {"cell_angstrom": [10.5, 10.5, 29.0], "elements": "Si Si Si O Si O Si O O O O Si Si Si Si O O Si O Si Si O O Si O Si O O Si O O Si O Si O Si Si O Si Si Si O O O O O O O O Si O O O O Si O O O O O O O O O O O O O O O O O O Hf Hf O O O O O O O O O Hf O O O O O O O O Hf O O O Hf O Hf O O Hf O Hf Hf Hf O O O Hf O O Hf Hf O O Hf O O Hf Hf O O O Hf Hf O O Hf Hf O Hf O O O O Hf Hf O O Hf O O O Ag O Tl Ag Tl Ag O O Tl Tl Ag", "tags": "101111000111011101011101101001101000010001110000010101001001000001010111211112112111222122212111221211221122222222112222112121111211212112121221111111111111", "positions_angstrom": [[3.436, 5.336, 13.556], [4.583, 10.281, 6.346], [4.521, 6.073, 10.762], [9.949, 10.422, 12.27], [0.051, 8.933, 12.058], [8.224, 3.932, 10.312], [7.96, 3.932, 8.732], [3.571, 0.845, 5.589], [2.392, 4.998, 7.851], [1.809, 2.147, 12.174], [5.692, 6.875, 9.908], [8.559, 6.708, 12.153], [2.43, 1.911, 6.106], [3.115, 1.278, 11.741], [4.366, 3.271, 10.489], [3.033, 0.768, 10.17], [4.439, 0.126, 7.949], [1.708, 3.701, 11.667], [9.932, 1.533, 7.605], [9.209, 3.885, 11.58], [8.766, 0.904, 11.692], [4.202, 6.193, 12.347], [4.771, 2.489, 9.127], [2.759, 9.336, 13.623], [5.213, 4.592, 10.663], [3.667, 1.329, 8.751], [3.17, 6.417, 9.938], [2.744, 3.464, 5.677], [8.448, 7.494, 6.903], [9.688, 7.742, 12.768], [3.334, 0.178, 12.879], [3.612, 7.319, 6.634], [2.068, 4.76, 12.832], [7.721, 10.218, 6.165], [0.664, 5.128, 5.985], [2.115, 6.365, 8.682], [6.062, 6.389, 8.372], [9.023, 2.428, 12.27], [2.249, 4.91, 6.226], [8.604, 1.15, 8.458], [9.87, 1.815, 6.001], [2.792, 3.737, 10.446], [0.08, 8.653, 10.452], [8.796, 6.746, 10.521], [9.361, 3.34, 5.664], [0.924, 1.578, 5.536], [7.606, 2.42, 8.274], [9.434, 7.773, 8.181], [8.337, 8.736, 5.863], [9.982, 7.389, 9.627], [4.711, 6.505, 7.512], [4.458, 2.224, 11.737], [7.852, 10.403, 7.778], [7.363, 0.391, 12.264], [9.651, 4.77, 6.407], [9.295, 4.494, 7.98], [0.671, 6.343, 9.359], [6.132, 10.405, 5.82], [3.072, 6.178, 5.577], [8.859, 5.131, 12.571], [4.128, 8.732, 6.047], [7.008, 7.414, 7.597], [8.808, 6.131, 6.073], [6.715, 4.896, 8.362], [2.352, 7.602, 7.643], [2.339, 9.489, 15.214], [8.712, 0.802, 5.422], [1.524, 8.856, 12.698], [2.51, 1.845, 7.733], [8.87, 0.895, 10.043], [7.111, 7.184, 12.572], [0.246, 4.009, 11.099], [8.672, 1.711, 23.505], [3.295, 7.16, 19.334], [5.974, 8.7, 18.087], [3.024, 6.208, 14.88], [7.158, 3.679, 17.755], [8.642, 3.462, 21.55], [9.882, 10.487, 17.922], [2.031, 3.25, 17.849], [0.987, 8.697, 23.578], [2.05, 8.738, 19.793], [7.192, 10.343, 17.682], [2.052, 1.687, 19.861], [4.796, 5.199, 22.035], [8.675, 8.703, 23.514], [8.639, 10.45, 21.558], [9.844, 7.348, 17.809], [5.916, 3.452, 21.738], [3.426, 1.703, 23.517], [8.645, 6.961, 21.549], [5.834, 1.698, 15.918], [0.672, 6.955, 21.749], [3.334, 3.267, 19.413], [4.721, 3.442, 17.955], [9.717, 5.222, 19.846], [3.427, 8.694, 23.505], [7.386, 6.952, 23.131], [9.865, 8.747, 19.934], [10.052, 5.207, 22.036], [7.16, 5.205, 19.838], [3.998, 8.363, 13.825], [7.38, 3.457, 23.131], [3.393, 6.932, 21.557], [8.569, 6.942, 19.372], [3.212, 10.494, 19.445], [10.052, 8.702, 22.048], [3.386, 10.456, 21.56], [3.387, 3.443, 21.551], [3.425, 5.19, 23.511], [10.052, 1.704, 22.043], [0.985, 1.705, 23.573], [0.982, 5.205, 23.569], [7.383, 10.454, 23.139], [3.544, 7.842, 15.879], [4.168, 5.233, 19.774], [0.664, 3.454, 21.752], [2.137, 10.45, 23.148], [6.236, 8.7, 23.562], [0.665, 10.452, 21.765], [8.535, 3.51, 19.348], [5.931, 5.198, 18.339], [6.231, 5.203, 23.56], [4.276, 4.096, 14.154], [8.672, 5.211, 23.502], [0.634, 8.822, 18.303], [5.957, 1.702, 17.932], [7.352, 1.713, 19.443], [4.666, 10.463, 18.019], [2.135, 6.946, 23.142], [8.441, 10.457, 19.403], [1.864, 0.051, 17.907], [4.795, 1.704, 22.041], [7.36, 8.705, 19.62], [6.233, 1.71, 23.564], [9.839, 1.686, 19.946], [4.613, 8.61, 19.789], [4.803, 8.698, 22.038], [0.643, 1.73, 18.369], [5.911, 10.453, 21.754], [9.803, 3.127, 17.824], [2.136, 3.45, 23.14], [5.918, 6.949, 21.74], [5.424, 8.59, 16.094], [7.095, 6.861, 17.862], [3.836, 0.7, 15.742], [4.597, 1.702, 19.846], [6.621, 3.93, 14.726], [3.155, 3.563, 15.96], [5.747, 9.217, 11.426], [6.446, 7.942, 14.378], [2.187, 7.593, 17.532], [4.562, 6.863, 17.764], [8.603, 9.746, 15.663], [0.156, 5.163, 16.588], [6.549, 0.938, 14.111]]}, "structure_after_r2SCAN": {"cell_angstrom": [10.5, 10.5, 29.0], "elements": "Si Si Si O Si O Si O O O O Si Si Si Si O O Si O Si Si O O Si O Si O O Si O O Si O Si O Si Si O Si Si Si O O O O O O O O Si O O O O Si O O O O O O O O O O O O O O O O O O Hf Hf O O O O O O O O O Hf O O O O O O O O Hf O O O Hf O Hf O O Hf O Hf Hf Hf O O O Hf O O Hf Hf O O Hf O O Hf Hf O O O Hf Hf O O Hf Hf O Hf O O O O Hf Hf O O Hf O O O Ag O Tl Ag Tl Ag O O Tl Tl Ag", "tags": "101111000111011101011101101001101000010001110000010101001001000001010111211112112111222122212111221211221122222222112222112121111211212112121221111111111111", "positions_angstrom": [[3.474, 5.43, 13.44], [4.583, 10.281, 6.346], [4.544, 6.122, 10.717], [9.941, 10.418, 12.258], [0.054, 8.94, 12.012], [8.211, 3.927, 10.313], [7.96, 3.932, 8.732], [3.571, 0.845, 5.589], [2.392, 4.998, 7.851], [1.811, 2.259, 12.159], [5.712, 6.923, 9.883], [8.581, 6.701, 12.128], [2.43, 1.911, 6.106], [3.089, 1.363, 11.712], [4.368, 3.313, 10.461], [3.001, 0.802, 10.16], [4.439, 0.126, 7.949], [1.713, 3.797, 11.613], [9.932, 1.533, 7.605], [9.232, 3.892, 11.552], [8.79, 0.921, 11.658], [4.244, 6.314, 12.28], [4.771, 2.489, 9.127], [2.748, 9.394, 13.526], [5.214, 4.633, 10.627], [3.667, 1.329, 8.751], [3.181, 6.444, 9.912], [2.744, 3.464, 5.677], [8.448, 7.494, 6.903], [9.711, 7.741, 12.726], [3.276, 0.272, 12.846], [3.612, 7.319, 6.634], [2.069, 4.905, 12.734], [7.721, 10.218, 6.165], [0.664, 5.128, 5.985], [2.115, 6.365, 8.682], [6.062, 6.389, 8.372], [9.087, 2.431, 12.243], [2.249, 4.91, 6.226], [8.604, 1.15, 8.458], [9.87, 1.815, 6.001], [2.799, 3.784, 10.396], [0.055, 8.673, 10.41], [8.801, 6.728, 10.498], [9.361, 3.34, 5.664], [0.924, 1.578, 5.536], [7.606, 2.42, 8.274], [9.434, 7.773, 8.181], [8.337, 8.736, 5.863], [9.983, 7.384, 9.617], [4.711, 6.505, 7.512], [4.452, 2.267, 11.703], [7.852, 10.403, 7.778], [7.356, 0.443, 12.167], [9.651, 4.77, 6.407], [9.295, 4.494, 7.98], [0.677, 6.344, 9.362], [6.132, 10.405, 5.82], [3.072, 6.178, 5.577], [8.899, 5.134, 12.553], [4.128, 8.732, 6.047], [7.008, 7.414, 7.597], [8.808, 6.131, 6.073], [6.715, 4.896, 8.362], [2.352, 7.602, 7.643], [2.329, 9.524, 15.102], [8.712, 0.802, 5.422], [1.545, 8.865, 12.592], [2.51, 1.845, 7.733], [8.918, 0.901, 10.022], [7.131, 7.166, 12.544], [0.248, 4.057, 11.031], [8.876, 2.124, 23.17], [3.463, 7.535, 19.067], [6.148, 9.132, 17.806], [3.144, 6.297, 14.781], [7.316, 4.052, 17.45], [8.845, 3.875, 21.216], [10.068, 10.892, 17.572], [2.151, 3.717, 17.59], [1.191, 9.11, 23.244], [2.241, 9.158, 19.459], [7.364, 10.751, 17.383], [2.244, 2.088, 19.523], [5.0, 5.612, 21.7], [8.879, 9.116, 23.18], [8.843, 10.863, 21.224], [9.974, 7.806, 17.437], [6.12, 3.866, 21.404], [3.63, 2.117, 23.182], [8.848, 7.374, 21.215], [5.865, 2.036, 15.675], [0.875, 7.369, 21.415], [3.509, 3.689, 19.1], [4.876, 3.866, 17.638], [9.954, 5.641, 19.5], [3.631, 9.107, 23.17], [7.589, 7.365, 22.796], [10.081, 9.156, 19.589], [10.256, 5.62, 21.702], [7.4, 5.614, 19.493], [4.04, 8.479, 13.663], [7.584, 3.87, 22.796], [3.596, 7.346, 21.222], [8.76, 7.352, 19.027], [3.38, 10.902, 19.133], [10.256, 9.115, 21.713], [3.59, 10.869, 21.226], [3.591, 3.857, 21.216], [3.629, 5.603, 23.176], [10.256, 2.118, 21.708], [1.189, 2.118, 23.239], [1.186, 5.618, 23.234], [7.587, 10.867, 22.804], [3.682, 7.976, 15.711], [4.423, 5.629, 19.501], [0.868, 3.868, 21.418], [2.34, 10.864, 22.814], [6.44, 9.113, 23.228], [0.869, 10.865, 21.43], [8.74, 3.915, 19.008], [6.116, 5.596, 18.04], [6.435, 5.616, 23.226], [4.319, 4.151, 13.906], [8.876, 5.624, 23.167], [0.826, 9.216, 17.953], [6.127, 2.125, 17.671], [7.562, 2.115, 19.139], [4.854, 10.857, 17.759], [2.339, 7.36, 22.807], [8.647, 10.864, 19.071], [2.065, 0.46, 17.555], [4.999, 2.117, 21.706], [7.566, 9.111, 19.306], [6.437, 2.123, 23.229], [10.047, 2.1, 19.608], [4.8, 8.982, 19.469], [5.007, 9.111, 21.704], [0.822, 2.142, 18.029], [6.115, 10.867, 21.42], [9.962, 3.509, 17.468], [2.34, 3.864, 22.805], [6.121, 7.362, 21.406], [5.491, 8.967, 15.85], [7.244, 7.279, 17.546], [3.85, 0.884, 15.575], [4.79, 2.132, 19.514], [6.673, 4.18, 14.548], [3.245, 3.663, 15.715], [5.69, 9.254, 11.44], [6.559, 8.069, 14.305], [2.308, 7.838, 17.315], [4.7, 7.175, 17.473], [8.767, 9.999, 15.401], [0.374, 5.587, 16.236], [6.575, 1.138, 13.967]]}, "run_times": ["melt and quench of 2 cells with the learned potential PET-MAD, 64 runs (156 atoms): 1,989 to 6,281 s each on 4 vCPUs (AMD EPYC, Intel Xeon).", "r²SCAN relaxation, 124 runs (156 atoms): 122 to 889 s each on 16 vCPUs (AMD EPYC, Intel Xeon).", "HSE06 single point, 4 runs (156 atoms): 450 to 810 s each on 16 vCPUs (AMD EPYC, Intel Xeon)."]}